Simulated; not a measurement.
{"series": "insertion in a surface bond, as a guest atom changes (reaction: SiCl₂(g) + H* → SiHCl₂*; crystal: Si; face: (001)-2×1; cover of the other sites: H; at a surface Si atom)", "what_changes": "a guest atom", "about": "These values are gathered from the members' own records, and the series may have further members that aren't given here. A pair of members is compared in the methods that have both. The methods disagree on it if two put it in opposite orders, each by more than any stated margin, and it's otherwise too close to tell if one is within that margin. Signs are counted likewise. A percentage is null where the mean size is within the margin. Agreement between methods doesn't show that they're right.", "quantities": [{"quantity": "the barrier from the lowest earlier minimum on the surface to the saddle, in eV", "methods_and_checks": ["Plane-wave PAW DFT on slabs in the DFT code, with no zero-point terms. A learned potential proposed the structures, r²SCAN+rVV10 converged them, and any other method is a single point on those. This sort of step hasn't been checked against measurements. Where 17 of our saddles' energies from the gas were set against experiments, mostly for small molecules on silicon and metals, r²SCAN+rVV10 was off by 0.38 eV on average (70% of their mean size), and too low in 16. On the same structures the error was 0.30 eV (55%) in rev-vdW-DF2, 0.28 eV (51%) in RPBE. RPBE has no dispersion term, so can put a state that dispersion binds, as it does a large adsorbed molecule, far too high. The methods' agreement is therefore also counted without it."], "members": [{"member": "none", "r²SCAN+rVV10": 0.56, "HSE06-D3(BJ)": 0.74, "rev-vdW-DF2": 0.65, "RPBE": 0.47, "ωB97M-V": 0.81}, {"member": "with one C atom just under the site", "r²SCAN+rVV10": 0.4, "HSE06-D3(BJ)": 0.56, "rev-vdW-DF2": 0.5, "RPBE": 0.43, "ωB97M-V": 0.58}, {"member": "with one Ge atom just under the site", "r²SCAN+rVV10": 0.56, "HSE06-D3(BJ)": 0.75, "rev-vdW-DF2": 0.65, "RPBE": 0.44, "ωB97M-V": 0.83}, {"member": "with one P atom just under the site", "note": "Other bonds changed too, so its value isn't this step's."}], "agreement": {"margin": 0.03, "all methods but RPBE": {"on_each_member's_sign": {"agree": 3, "disagree": 0}, "on_each_pair's_order": {"agree": 2, "disagree": 0, "too_close_to_tell": 1}}, "all methods": {"on_each_member's_sign": {"agree": 3, "disagree": 0}, "on_each_pair's_order": {"agree": 1, "disagree": 0, "too_close_to_tell": 2}}, "HSE06-D3(BJ) against r²SCAN+rVV10": {"on_each_member's_sign": {"agree": 3, "disagree": 0}, "on_each_pair's_order": {"agree": 2, "disagree": 0, "too_close_to_tell": 1}, "mean_difference": 0.177, "mean_absolute_difference_as_percent_of_the_mean_size": 34.9, "mean_absolute_difference_in_changes_between_members_as_percent_of_their_mean_size": 18.7}, "rev-vdW-DF2 against r²SCAN+rVV10": {"on_each_member's_sign": {"agree": 3, "disagree": 0}, "on_each_pair's_order": {"agree": 2, "disagree": 0, "too_close_to_tell": 1}, "mean_difference": 0.0933, "mean_absolute_difference_as_percent_of_the_mean_size": 18.4, "mean_absolute_difference_in_changes_between_members_as_percent_of_their_mean_size": 6.3}, "ωB97M-V against r²SCAN+rVV10": {"on_each_member's_sign": {"agree": 3, "disagree": 0}, "on_each_pair's_order": {"agree": 2, "disagree": 0, "too_close_to_tell": 1}, "mean_difference": 0.233, "mean_absolute_difference_as_percent_of_the_mean_size": 46.1, "mean_absolute_difference_in_changes_between_members_as_percent_of_their_mean_size": 56.2}, "RPBE against r²SCAN+rVV10": {"on_each_member's_sign": {"agree": 3, "disagree": 0}, "on_each_pair's_order": {"agree": 1, "disagree": 0, "too_close_to_tell": 2}, "mean_difference": -0.06, "mean_absolute_difference_as_percent_of_the_mean_size": 15.8, "mean_absolute_difference_in_changes_between_members_as_percent_of_their_mean_size": 93.8}}}, {"quantity": "the largest rise on the whole way from the reactants to the products, any desorption included, in eV", "methods_and_checks": ["Plane-wave PAW DFT on slabs in the DFT code, with no zero-point terms. A learned potential proposed the structures, r²SCAN+rVV10 converged them, and any other method is a single point on those. This sort of step hasn't been checked against measurements. Where 17 of our saddles' energies from the gas were set against experiments, mostly for small molecules on silicon and metals, r²SCAN+rVV10 was off by 0.38 eV on average (70% of their mean size), and too low in 16. On the same structures the error was 0.30 eV (55%) in rev-vdW-DF2, 0.28 eV (51%) in RPBE. RPBE has no dispersion term, so can put a state that dispersion binds, as it does a large adsorbed molecule, far too high. The methods' agreement is therefore also counted without it."], "members": [{"member": "none", "r²SCAN+rVV10": 0.56, "HSE06-D3(BJ)": 0.74, "rev-vdW-DF2": 0.65, "RPBE": 0.76, "ωB97M-V": 0.81}, {"member": "with one C atom just under the site", "r²SCAN+rVV10": 0.4, "HSE06-D3(BJ)": 0.56, "rev-vdW-DF2": 0.5, "RPBE": 0.81, "ωB97M-V": 0.58}, {"member": "with one Ge atom just under the site", "r²SCAN+rVV10": 0.56, "HSE06-D3(BJ)": 0.75, "rev-vdW-DF2": 0.65, "RPBE": 0.72, "ωB97M-V": 0.83}, {"member": "with one P atom just under the site", "note": "Other bonds changed too, so its value isn't this step's."}], "agreement": {"margin": 0.03, "all methods but RPBE": {"on_each_member's_sign": {"agree": 3, "disagree": 0}, "on_each_pair's_order": {"agree": 2, "disagree": 0, "too_close_to_tell": 1}}, "all methods": {"on_each_member's_sign": {"agree": 3, "disagree": 0}, "on_each_pair's_order": {"agree": 0, "disagree": 2, "too_close_to_tell": 1}}, "HSE06-D3(BJ) against r²SCAN+rVV10": {"on_each_member's_sign": {"agree": 3, "disagree": 0}, "on_each_pair's_order": {"agree": 2, "disagree": 0, "too_close_to_tell": 1}, "mean_difference": 0.177, "mean_absolute_difference_as_percent_of_the_mean_size": 34.9, "mean_absolute_difference_in_changes_between_members_as_percent_of_their_mean_size": 18.7}, "rev-vdW-DF2 against r²SCAN+rVV10": {"on_each_member's_sign": {"agree": 3, "disagree": 0}, "on_each_pair's_order": {"agree": 2, "disagree": 0, "too_close_to_tell": 1}, "mean_difference": 0.0933, "mean_absolute_difference_as_percent_of_the_mean_size": 18.4, "mean_absolute_difference_in_changes_between_members_as_percent_of_their_mean_size": 6.3}, "ωB97M-V against r²SCAN+rVV10": {"on_each_member's_sign": {"agree": 3, "disagree": 0}, "on_each_pair's_order": {"agree": 2, "disagree": 0, "too_close_to_tell": 1}, "mean_difference": 0.233, "mean_absolute_difference_as_percent_of_the_mean_size": 46.1, "mean_absolute_difference_in_changes_between_members_as_percent_of_their_mean_size": 56.2}, "RPBE against r²SCAN+rVV10": {"on_each_member's_sign": {"agree": 3, "disagree": 0}, "on_each_pair's_order": {"agree": 0, "disagree": 2, "too_close_to_tell": 1}, "mean_difference": 0.257, "mean_absolute_difference_as_percent_of_the_mean_size": 50.7, "mean_absolute_difference_in_changes_between_members_as_percent_of_their_mean_size": 156.3}}}, {"quantity": "the saddle's energy from the gas, in eV", "methods_and_checks": ["Plane-wave PAW DFT on slabs in the DFT code, with no zero-point terms. A learned potential proposed the structures, r²SCAN+rVV10 converged them, and any other method is a single point on those. This sort of step hasn't been checked against measurements. Where 17 of our saddles' energies from the gas were set against experiments, mostly for small molecules on silicon and metals, r²SCAN+rVV10 was off by 0.38 eV on average (70% of their mean size), and too low in 16. On the same structures the error was 0.30 eV (55%) in rev-vdW-DF2, 0.28 eV (51%) in RPBE. RPBE has no dispersion term, so can put a state that dispersion binds, as it does a large adsorbed molecule, far too high. The methods' agreement is therefore also counted without it."], "members": [{"member": "none", "r²SCAN+rVV10": -0.07, "HSE06-D3(BJ)": -0.2, "rev-vdW-DF2": 0.09, "RPBE": 0.76, "ωB97M-V": 0.26}, {"member": "with one C atom just under the site", "r²SCAN+rVV10": -0.16, "HSE06-D3(BJ)": -0.31, "rev-vdW-DF2": 0.02, "RPBE": 0.81, "ωB97M-V": 0.12}, {"member": "with one Ge atom just under the site", "r²SCAN+rVV10": -0.07, "HSE06-D3(BJ)": -0.18, "rev-vdW-DF2": 0.09, "RPBE": 0.72, "ωB97M-V": 0.28}, {"member": "with one P atom just under the site", "note": "Its own record lists a doubt. Its barrier is out of a deeper well, in which a bond has already changed. The program warned of one of its states in HSE06-D3(BJ).", "r²SCAN+rVV10": -0.53, "HSE06-D3(BJ)": -0.55, "rev-vdW-DF2": -0.33, "RPBE": 0.1}], "agreement": {"margin": 0.03, "all methods but RPBE": {"on_each_member's_sign": {"agree": 1, "disagree": 3}, "on_each_pair's_order": {"agree": 5, "disagree": 0, "too_close_to_tell": 1}}, "all methods": {"on_each_member's_sign": {"agree": 0, "disagree": 4}, "on_each_pair's_order": {"agree": 3, "disagree": 2, "too_close_to_tell": 1}}, "HSE06-D3(BJ) against r²SCAN+rVV10": {"on_each_member's_sign": {"agree": 4, "disagree": 0}, "on_each_pair's_order": {"agree": 5, "disagree": 0, "too_close_to_tell": 1}, "mean_difference": -0.103, "mean_absolute_difference_as_percent_of_the_mean_size": 49.4, "mean_absolute_difference_in_changes_between_members_as_percent_of_their_mean_size": 27.9}, "rev-vdW-DF2 against r²SCAN+rVV10": {"on_each_member's_sign": {"agree": 1, "disagree": 2, "too_close_to_tell": 1}, "on_each_pair's_order": {"agree": 5, "disagree": 0, "too_close_to_tell": 1}, "mean_difference": 0.175, "mean_absolute_difference_as_percent_of_the_mean_size": 84.3, "mean_absolute_difference_in_changes_between_members_as_percent_of_their_mean_size": 9.5}, "ωB97M-V against r²SCAN+rVV10": {"on_each_member's_sign": {"agree": 0, "disagree": 3}, "on_each_pair's_order": {"agree": 2, "disagree": 0, "too_close_to_tell": 1}, "mean_difference": 0.32, "mean_absolute_difference_as_percent_of_the_mean_size": 320.0, "mean_absolute_difference_in_changes_between_members_as_percent_of_their_mean_size": 77.8}, "RPBE against r²SCAN+rVV10": {"on_each_member's_sign": {"agree": 0, "disagree": 4}, "on_each_pair's_order": {"agree": 3, "disagree": 2, "too_close_to_tell": 1}, "mean_difference": 0.805, "mean_absolute_difference_as_percent_of_the_mean_size": 388.0, "mean_absolute_difference_in_changes_between_members_as_percent_of_their_mean_size": 72.1}}}, {"quantity": "the adsorption energy, in eV", "methods_and_checks": ["Plane-wave PAW DFT on slabs in the DFT code, with no zero-point terms. A learned potential proposed the structures, r²SCAN+rVV10 converged them, and any other method is a single point on those. This sort of step hasn't been checked against measurements. Where 17 of our saddles' energies from the gas were set against experiments, mostly for small molecules on silicon and metals, r²SCAN+rVV10 was off by 0.38 eV on average (70% of their mean size), and too low in 16. On the same structures the error was 0.30 eV (55%) in rev-vdW-DF2, 0.28 eV (51%) in RPBE. RPBE has no dispersion term, so can put a state that dispersion binds, as it does a large adsorbed molecule, far too high. The methods' agreement is therefore also counted without it."], "members": [{"member": "none", "r²SCAN+rVV10": -0.63, "HSE06-D3(BJ)": -0.94, "rev-vdW-DF2": -0.56, "RPBE": 0.28, "ωB97M-V": -0.55}, {"member": "with one C atom just under the site", "r²SCAN+rVV10": -0.57, "HSE06-D3(BJ)": -0.87, "rev-vdW-DF2": -0.47, "RPBE": 0.38, "ωB97M-V": -0.45}, {"member": "with one Ge atom just under the site", "r²SCAN+rVV10": -0.63, "HSE06-D3(BJ)": -0.93, "rev-vdW-DF2": -0.56, "RPBE": 0.28, "ωB97M-V": -0.55}, {"member": "with one P atom just under the site", "note": "Its own record lists a doubt. Its barrier is out of a deeper well, in which a bond has already changed. The program warned of one of its states in HSE06-D3(BJ).", "r²SCAN+rVV10": -0.61, "HSE06-D3(BJ)": -0.92, "rev-vdW-DF2": -0.53, "RPBE": 0.33}], "agreement": {"margin": 0.03, "all methods but RPBE": {"on_each_member's_sign": {"agree": 4, "disagree": 0}, "on_each_pair's_order": {"agree": 3, "disagree": 0, "too_close_to_tell": 3}}, "all methods": {"on_each_member's_sign": {"agree": 0, "disagree": 4}, "on_each_pair's_order": {"agree": 3, "disagree": 0, "too_close_to_tell": 3}}, "HSE06-D3(BJ) against r²SCAN+rVV10": {"on_each_member's_sign": {"agree": 4, "disagree": 0}, "on_each_pair's_order": {"agree": 3, "disagree": 0, "too_close_to_tell": 3}, "mean_difference": -0.305, "mean_absolute_difference_as_percent_of_the_mean_size": 50.0, "mean_absolute_difference_in_changes_between_members_as_percent_of_their_mean_size": 20.0}, "rev-vdW-DF2 against r²SCAN+rVV10": {"on_each_member's_sign": {"agree": 4, "disagree": 0}, "on_each_pair's_order": {"agree": 3, "disagree": 0, "too_close_to_tell": 3}, "mean_difference": 0.08, "mean_absolute_difference_as_percent_of_the_mean_size": 13.1, "mean_absolute_difference_in_changes_between_members_as_percent_of_their_mean_size": 50.0}, "ωB97M-V against r²SCAN+rVV10": {"on_each_member's_sign": {"agree": 3, "disagree": 0}, "on_each_pair's_order": {"agree": 2, "disagree": 0, "too_close_to_tell": 1}, "mean_difference": 0.0933, "mean_absolute_difference_as_percent_of_the_mean_size": 15.3, "mean_absolute_difference_in_changes_between_members_as_percent_of_their_mean_size": 66.7}, "RPBE against r²SCAN+rVV10": {"on_each_member's_sign": {"agree": 0, "disagree": 4}, "on_each_pair's_order": {"agree": 3, "disagree": 0, "too_close_to_tell": 3}, "mean_difference": 0.927, "mean_absolute_difference_as_percent_of_the_mean_size": 152.0, "mean_absolute_difference_in_changes_between_members_as_percent_of_their_mean_size": 75.0}}}, {"quantity": "the reaction energy, in eV", "methods_and_checks": ["Plane-wave PAW DFT on slabs in the DFT code, with no zero-point terms. A learned potential proposed the structures, r²SCAN+rVV10 converged them, and any other method is a single point on those. This sort of step hasn't been checked against measurements. Where 17 of our saddles' energies from the gas were set against experiments, mostly for small molecules on silicon and metals, r²SCAN+rVV10 was off by 0.38 eV on average (70% of their mean size), and too low in 16. On the same structures the error was 0.30 eV (55%) in rev-vdW-DF2, 0.28 eV (51%) in RPBE. RPBE has no dispersion term, so can put a state that dispersion binds, as it does a large adsorbed molecule, far too high. The methods' agreement is therefore also counted without it."], "members": [{"member": "none", "r²SCAN+rVV10": -2.03, "HSE06-D3(BJ)": -2.18, "rev-vdW-DF2": -1.74, "RPBE": -1.07, "ωB97M-V": -1.83}, {"member": "with one C atom just under the site", "r²SCAN+rVV10": -1.94, "HSE06-D3(BJ)": -2.08, "rev-vdW-DF2": -1.64, "RPBE": -1.01, "ωB97M-V": -1.73}, {"member": "with one Ge atom just under the site", "r²SCAN+rVV10": -2.01, "HSE06-D3(BJ)": -2.15, "rev-vdW-DF2": -1.72, "RPBE": -1.18, "ωB97M-V": -1.79}, {"member": "with one P atom just under the site", "note": "Its own record lists a doubt. Its barrier is out of a deeper well, in which a bond has already changed. The program warned of one of its states in HSE06-D3(BJ).", "r²SCAN+rVV10": -1.99, "HSE06-D3(BJ)": -2.13, "rev-vdW-DF2": -1.71, "RPBE": -1.0}], "agreement": {"margin": 0.03, "all methods but RPBE": {"on_each_member's_sign": {"agree": 4, "disagree": 0}, "on_each_pair's_order": {"agree": 3, "disagree": 0, "too_close_to_tell": 3}}, "all methods": {"on_each_member's_sign": {"agree": 4, "disagree": 0}, "on_each_pair's_order": {"agree": 2, "disagree": 1, "too_close_to_tell": 3}}, "HSE06-D3(BJ) against r²SCAN+rVV10": {"on_each_member's_sign": {"agree": 4, "disagree": 0}, "on_each_pair's_order": {"agree": 4, "disagree": 0, "too_close_to_tell": 2}, "mean_difference": -0.143, "mean_absolute_difference_as_percent_of_the_mean_size": 7.2, "mean_absolute_difference_in_changes_between_members_as_percent_of_their_mean_size": 10.3}, "rev-vdW-DF2 against r²SCAN+rVV10": {"on_each_member's_sign": {"agree": 4, "disagree": 0}, "on_each_pair's_order": {"agree": 3, "disagree": 0, "too_close_to_tell": 3}, "mean_difference": 0.29, "mean_absolute_difference_as_percent_of_the_mean_size": 14.6, "mean_absolute_difference_in_changes_between_members_as_percent_of_their_mean_size": 20.7}, "ωB97M-V against r²SCAN+rVV10": {"on_each_member's_sign": {"agree": 3, "disagree": 0}, "on_each_pair's_order": {"agree": 2, "disagree": 0, "too_close_to_tell": 1}, "mean_difference": 0.21, "mean_absolute_difference_as_percent_of_the_mean_size": 10.5, "mean_absolute_difference_in_changes_between_members_as_percent_of_their_mean_size": 22.2}, "RPBE against r²SCAN+rVV10": {"on_each_member's_sign": {"agree": 4, "disagree": 0}, "on_each_pair's_order": {"agree": 3, "disagree": 0, "too_close_to_tell": 3}, "mean_difference": 0.927, "mean_absolute_difference_as_percent_of_the_mean_size": 46.5, "mean_absolute_difference_in_changes_between_members_as_percent_of_their_mean_size": 175.9}}}]}